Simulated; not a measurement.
{"formula": "Ag4Ga2Al3", "space_group": "P3m1", "property": "relaxed structure and formation energy", "method": {"name": "r²SCAN", "program": "dft", "known_error": "On alloys and other crystals with few anions or none in our tests, it missed measured formation enthalpies by 0.05 eV per atom and volumes by 1.5% on average. Its competing phases and elements may have used any of our builds. Put on one zero, their energies agreed within 0.13 meV per atom in nine of ten, but about one magnetic run in fifty ended in another state."}, "notes": ["A learned potential took the relaxation's first steps, and DFT finished it. No distortion of lower symmetry was looked for, except any that an order of spins or orbitals brings, so the crystal may be unstable against one.", "The hull is built from a list of measured and predicted phases of these elements, in the same method. Most of those were relaxed by a learned potential and then loosely by DFT, which in a few left the potential's cell as it was.", "In our tests the cohesive energies of 22 transition metals missed by 0.4 eV per atom on average, and a compound carries its elements' errors in proportion.", "The states at the Fermi level are averaged over about 0.1 eV.", "A label such as Ag1 counts that element's sites, in the structure's order.", "The formation energy is relative to fcc Ag, α-Ga and fcc Al.", "Our list of phases has no other structure of this formula, so none was compared."], "values": {"formation_energy_eV_per_atom": 0.039, "energy_above_hull_meV_per_atom": 77, "cohesive_energy_eV_per_atom": 3.06, "band_gap_eV": 0.0, "states_at_fermi_level_per_eV_per_atom": 0.31, "unenhanced_sommerfeld_coefficient_mJ_per_K2_per_mol_of_atoms": 0.73, "density_g_per_cm3": 7.1, "volume_Å3_per_atom": 16.94, "magnetic_order": "none", "dimensions_of_bonding": 3, "is_polar": true, "nearest_neighbours_Å": {"Ag–Ga": 2.66, "Ag–Al": 2.75, "Ga–Al": 2.8}, "neighbours": {"Ag1": "1 Ga at 2.66 Å, 3 Al at 2.75 Å and 6 Ag at 2.92 Å", "Ag2 and Ag3": "3 Al at 2.75 Å and 9 Ag at 2.92 to 2.93 Å [anticuboctahedron]", "Ag4": "3 Al at 2.77 Å, 3 Ga at 2.88 Å and 6 Ag at 2.92 Å [anticuboctahedron]", "Ga1": "3 Al at 2.80 Å, 3 Ag at 2.88 Å and 6 Ga at 2.92 Å [anticuboctahedron]", "Ga2": "1 Ag at 2.66 Å, 3 Al at 2.82 Å and 6 Ga at 2.92 Å", "Al1 and Al2": "6 Ag at 2.75 to 2.77 Å and 6 Al at 2.92 Å [anticuboctahedron]", "Al3": "6 Ga (3 at 2.80 and 3 at 2.82 Å) and 6 Al at 2.92 Å [anticuboctahedron]"}, "lowest_mixture_of_other_formulas": [{"formula": "AgAl", "space_group": "Pmmn", "share_of_atoms": 0.556, "formation_energy_eV_per_atom": -0.043, "structure_is_from": "Alexandria"}, {"formula": "Ag3Al", "space_group": "R3", "share_of_atoms": 0.222, "formation_energy_eV_per_atom": -0.064, "structure_is_from": "the Materials Project"}, {"formula": "Ga", "share_of_atoms": 0.222}], "energy_above_that_mixture_meV_per_atom": 77}, "structure": {"cell": {"a": 2.924, "c": 20.589}, "sites": [["Ag", "1a", 0, 0, 0], ["Ag", "1a", 0, 0, 0.2107], ["Ag", "1b", "1/3", "2/3", 0.3269], ["Ag", "1b", "1/3", "2/3", 0.539], ["Ga", "1a", 0, 0, 0.6524], ["Ga", "1a", 0, 0, 0.8709], ["Al", "1a", 0, 0, 0.4321], ["Al", "1b", "1/3", "2/3", 0.1053], ["Al", "1b", "1/3", "2/3", 0.7611]], "relaxed_in": "r²SCAN", "before_relaxation": {"source": "a calculated one from the Alexandria database", "space_group": "P3m1", "cell": {"a": 2.958, "c": 20.867}, "sites": [["Ag", "1a", 0, 0, 0], ["Ag", "1a", 0, 0, 0.2072], ["Ag", "1b", "1/3", "2/3", 0.324], ["Ag", "1b", "1/3", "2/3", 0.5328], ["Ga", "1a", 0, 0, 0.647], ["Ga", "1a", 0, 0, 0.8712], ["Al", "1a", 0, 0, 0.4277], ["Al", "1b", "1/3", "2/3", 0.1036], ["Al", "1b", "1/3", "2/3", 0.759]]}}, "notes_on_the_results": {"notes": ["No lower state came from starting with parallel spins."]}, "run_times": {"relaxation_and_ground_state": ["The learned potential PET-MAD, first guess at the structure, which DFT may not use (9 atoms): 8 s on 4 vCPUs (AMD EPYC).", "r²SCAN single point, 5 runs (9 atoms): from 10 s (128 k-points, spin-polarised) to 19 s (867 k-points) on 4 vCPUs (AMD EPYC), summing to 69 s.", "r²SCAN relaxation, 2 runs (9 atoms): 14 s (338 k-points, 7 steps) and 16 s (867 k-points, 5 steps) on 16 vCPUs.", "r²SCAN single point with band energies (9 atoms, 338 k-points, bands at 182 k-points): 14 s on 16 vCPUs (AMD EPYC).", "Together these used 17 vCPU-minutes."]}}